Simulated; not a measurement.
{"formula": "Hf6SnBi", "space_group": "Pm-3", "property": "optical response and colour of a metal", "method": {"name": "r²SCAN", "program": "dft", "known_error": "In our tests on 21 metals, its reflectance near 633 nm missed the measured one by 4 percentage points in the median, but by 19 to 28 in copper, TiN and AuAl₂, and in an earlier test by 38 in VN."}, "notes": ["The spectrum is that of independent particles, without local fields or spin–orbit coupling. The free electrons' damping isn't calculated, but taken as 0.1 eV. The transitions between bands are smeared by 0.1 eV, and their lifetimes, which would smooth peaks and dips, are left out.", "A reflectance is a flat surface's at normal incidence, and the colour is that of its mirror reflection in daylight. They and ε are means over polarisations. The film is free-standing and has that mean ε, and the sunlight is AM1.5G. The sphere is far smaller than the wavelength, and a value for a range is a mean over photon energy.", "The lowest plasmon is taken as the first energy at which ε₁ rises through zero with an ε₂ under 2, or under 5 if that zero is sharp. The strongest peak of energy loss can lie far higher. Over 8 eV ε₁ often grazes zero, so the plasmon can be many eV wide, and another zero could have counted. Its energy hasn't been tested against measurement."], "structure": {"cell": {"a": 5.598}, "sites": [["Hf", "6f", 0.2476, 0, 0.5], ["Sn", "1a", 0, 0, 0], ["Bi", "1b", 0.5, 0.5, 0.5]], "relaxed_in": "r²SCAN", "starting_structure": "a calculated one from the Alexandria database"}, "values": {"unscreened_plasma_energy_of_free_electrons_eV": 4.05, "lowest_plasmon_eV": 16.38, "interband_onset_eV": null, "reflectance_percent": {"450 nm": 50, "550 nm": 49, "633 nm": 53, "650 nm": 53}, "permittivity_at_633_nm": {"ε1": -0.5, "ε2": 19}, "interband_ε2": {"0.5 eV": 64, "0.75 eV": 48, "1 eV": 27, "1.25 eV": 28, "1.5 eV": 23, "2 eV": 18, "3 eV": 14, "5 eV": 10}, "plasmonic_quality_−ε1/ε2_at_633_nm": 0.03, "colour_CIELAB": {"L*": 76, "a*": 2, "b*": 0, "C*": 2}, "sunlight_absorbed_by_an_opaque_piece_percent": 42, "daylight_through_a_10_nm_film_percent": 26, "absorption_of_a_small_sphere_in_water_um2_per_um3": {"400 to 700 nm": 15, "700 to 1350 nm": 5.7}, "mean_interband_ε2_from_800_to_2500_nm": 35}, "ground_state": {"method": "r²SCAN", "program": "dft", "energy_above_hull_meV_per_atom": 75, "magnetic_order": "none"}, "notes_on_the_results": {"notes": ["The DFT code found the electrons' ground state again for the spectrum, with its own PAW datasets, at the structure that an earlier build had relaxed. The spectrum's ε₁ includes, at each photon energy, the part from the empty bands above those that are summed, and from the atoms' cores where their datasets allow that.", "The mean ε₁ first rises through zero at 2.10 eV, but with an ε₂ of 17 that is too damped to count as a plasmon. The lowest zero that is sharp, or has little loss, is the plasmon at 16.38 eV.", "The mean ε₂ of the transitions between bands is already over 1 at 0.3 eV, the lowest energy that is looked at, so no onset is given. A clear window, in which it stays under 1 just above the plasmon, is looked for only where the plasmon lies under 5 eV.", "The absorption of a small sphere of it in water has no strong, clear peak between 0.5 and 5 eV, but rises to 51 μm² per μm³ by 5 eV. The sphere's plasmon needs ε₁ near −3.5 and a small ε₂.", "The remaining notes are on the crystal's structure and ground state.", "The crystal's relaxation began in space group R-3 with 8 atoms in the primitive cell, and ended within 0.03 Å of the higher symmetry of space group Pm-3."]}, "run_times": {"this_property": ["r²SCAN single point with independent-particle optics (8 atoms, 432 k-points, 83 empty bands, k·p interpolation between the k-points): 84 s on 16 vCPUs (Intel Xeon)."]}}